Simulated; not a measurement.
{"property": "core-level binding energies and their shifts (XPS)", "surface": "α-cristobalite SiO₂(101) with 4.9 single silanols per nm²", "species": "What this step leaves on the surface.", "step": "First ligand exchange, on α-cristobalite SiO₂(101) with 4.9 single silanols per nm²: Mn(EtCp)₂ binds at O–H and loses EtCp as EtCpH", "equation": "O–H* + Mn(EtCp)₂ → O–Mn(EtCp)* + EtCpH", "notation": "A star marks what is bound to the surface. EtCp is ethylcyclopentadienyl.", "molecules": ["Mn(EtCp)₂, bis(ethylcyclopentadienyl)manganese", "EtCpH, 1-ethylcyclopentadiene"], "structure_from": "r²SCAN+rVV10 in our DFT code relaxed it, after a search with a learned potential. In that functional the step's energy is -0.76 eV, where a negative one is downhill. That doesn't show that the step occurs, and the product may have lower forms.", "series": ["Core levels after a step on several surfaces: Mn(EtCp)₂ binds at X–H and loses EtCp as EtCpH, changing the surface", "Core levels after a step on α-cristobalite SiO₂(101) with 4.9 single silanols per nm²: M(EtCp)₂ binds at O–H and loses EtCp as EtCpH, changing the central atom M", "Core levels after a step on α-cristobalite SiO₂(101) with 4.9 single silanols per nm²: MnL₂ binds at O–H and loses L as HL, changing the ligand L"], "slab": "The slab was cut from the bulk crystal, with two sheets of tetrahedra. Its lowest layers are held at the bulk's places, and their cut bonds are capped with H. Its top was annealed with the learned potential PET-MAD-S 1.6, and r²SCAN+rVV10 then chose among several forms. Here its cell has 64 O, 32 Si, 24 H, Mn and 7 C in all, on 1.63 nm², which makes 0.61 of the added species per nm².", "definition": "A binding energy is the energy that takes one electron out of that atom's core shell, with the other electrons relaxed and the nuclei held, as in the main line of an X-ray photoelectron spectrum (XPS). It counts from the clean face's vacuum level, with the substrate's own lines held where they are on the clean face, as spectra are aligned in practice. A measured spectrum counts from the sample's Fermi level, and so lies several eV lower, so it's the distances between the lines here, the substrate's included, that compare with one. A shift is this line less the other, so that a positive one is a higher binding energy. Its initial-state part is the change in the depth of the shell's Kohn–Sham level without a hole, and its final-state part is the rest, which is negative where the hole is better screened. Satellites, multiplets and vibrations are left out.", "method": "Plane-wave PAW DFT in VASP 6.6.1, in r²SCAN, HSE06 and PBEsol, all on that one structure, with a cutoff of 450 eV, real-space projectors, Gaussian smearing of 0.05 eV, the Γ point, and the Coulomb kernel cut off across the vacuum. The PAW files are O, Si_GW, H, Mn_sv and C. Each energy is the difference of two self-consistent total energies, with and without the hole (ΔSCF). The hole is spherical and has no spin, and the rest of the core is frozen. The runs are spin-polarised, with the total moment held at 5 μB. The electron leaves the slab. Our own classical correction turns the thin slab, with a hole in every cell, into a thick solid with one hole. It treats the hole as a charge in a layered dielectric (after Komsa and Pasquarello, Phys. Rev. Lett. 110, 095505, 2013), whose permittivity is the slab's own answer to a field in r²SCAN. With a hole the bands' fillings are held, with few or no empty bands, so VASP's warnings of too few bands and of their order are expected. The energy is minimised until a step gains under 3 meV, or for at most 21 steps (twice, if those still gain over 30), in PBEsol from the ground state's orbitals, and then in each other functional from the last one's. That aims at the state which grows out of the ground state, though where the hole pulls an empty level down, electrons can drift into it. Charges are Bader's, from critic2, and count the hole's own. They're only a rough guide to a shift, since a hole makes its atom's basin swell, and the border between two atoms of one element moves easily. So a species' gain of Bader electrons overstates what the hole draws from the slab, most of all where its atom is bonded to the surface. A bond here is a distance within about 0.4 Å of the sum of two covalent radii.", "scale": "The calculation gives only differences, so each functional is made to match one measured line of each element, which no shift depends on: Mn 2p3/2 at 638.7 eV from the Fermi level in ferromagnetic MnP (as given by Grosvenor, 2008), with HSE06 made to match r²SCAN on Mn(MeCp)(CO)3 gas instead; C 1s at 290.84 eV in CH4 gas (as given by Wang and Chong, 2025); O 1s at 539.9 eV in H2O gas (as given by Ozaki et al., 2016); Si 2p3/2 at 107.1 eV in SiH4 gas (our estimate from the 107.3 eV that Ozaki et al., 2016 give for Si 2p, which we take for the doublet's centre). ", "known_errors": "Our lab check was on OH, water and small molecules on oxides, half of them on TiO₂. r²SCAN missed 14 measured shifts between two lines of one element in one sample by 0.30 eV on average, or 11% of their mean size (HSE06 by 0.31 eV and PBEsol by 0.29 eV), and by 1.1 at most, and had the right sign in 14 of the 14 of 0.2 eV or more. It missed 4 distances between lines of unlike elements by 0.34 eV on average, or 0.16% (HSE06 by 0.26 eV and PBEsol by 0.53 eV), and by 0.5 at most. That met our own marks. It had no case like this one, with such a species on this sort of substrate, so these values' errors may be larger. A transition metal's own line in a compound is less sure: r²SCAN missed 6 measured shifts of Ti, Cr, Fe and Co between gases by 0.45 eV on average, or 18% (HSE06 by 0.30 eV). The scale of Mn is set in a metallic crystal, and carries over to other materials less well. On such scales r²SCAN's binding energies of gases were off from measurements by -0.1 to +0.1 eV for Sn, -1.2 to -0.3 eV for Ti, -1.1 to -0.3 eV for Cr, +0.3 to +0.4 eV for Fe and +0.2 to +0.9 eV for Co (at most 0.3%), and no other element was tested. A distance between such a line and another element's has that error too, and shifts between like compounds should be surer. On the molecules by which we chose the PAW files, r²SCAN's shifts differed on average from those of all-electron PySCF, whose whole core relaxes, by 0.05 eV for C (1%; 10 molecules; 0.03 eV in the final-state part alone), 0.03 eV for O (2%; 8 molecules; 0.05 eV in the final-state part alone) and 0.18 eV for Si (7%; 6 molecules; 0.11 eV in the final-state part alone). No all-electron calculation has tested the frozen core of Mn. In tests on a few insulators and semiconductors, a line moved by 0.03 eV on average and 0.16 at most with the holes twice as far apart, at the same coverage (21 holes, in PBEsol); by 0.03 eV on average and 0.10 at most with a thicker slab (9 holes, in PBEsol); by 0.01 eV on average and 0.08 at most with a finer k-mesh (15 holes, in PBEsol); by 0.03 eV on average and 0.13 at most with a cutoff of 600 eV and exact projectors (9 holes, in r²SCAN). Between our thin slabs of one compound, the distance of the substrate's own lines from each other varies by up to about 0.4 eV (0.7 in SrTiO₃). No shift of a surface species from a free molecule was checked against measurements, and such a one also has the error of the face's vacuum level. The lines are for this coverage, and include the field of the species in the other cells. In three PBEsol tests outside metals, a quarter of the coverage moved a line by 0.14 to 0.37 eV, or 14 to 27% of the species' change to the vacuum level. A line also depends on its structure: bonds 0.02 Å shorter moved one molecule's Hf 4f by 0.22 eV.", "substrate": {"about": "Its own lines are of a hole on one atom near the clean slab's middle, which is only 4 Å under its outermost atoms, moved by their initial-state shifts to the mean of that element's atoms there.", "binding_energy_eV": {"Si 2p3/2": {"r²SCAN": 108.64, "HSE06": 108.69, "PBEsol": 108.4}, "O 1s": {"r²SCAN": 537.97, "HSE06": 537.95, "PBEsol": 537.94}}, "electronic_permittivity_in_the_slab's_middle_in_r²SCAN": 2.2, "change_of_the_vacuum_level_from_the_clean_face's_in_r²SCAN_eV": -0.09}, "lines": [{"line": "Mn 2p3/2", "atom": "Mn1", "which_is": "Mn in C7H9Mn, bonded to 5 C, and to 2 O of the surface", "atoms_like_it_with_itself": 1, "bond_lengths_ang": {"C": [2.29, 2.32, 2.33, 2.4, 2.42], "surface O": [1.93, 2.36]}, "height_over_the_clean_face's_outermost_heavy_atom_ang": 1.0, "doubt": "Its energy was slow to settle, probably as electrons drifted into a level that the hole pulls down. So every functional's value may include some or all of that transfer, and a measured line may be split, or lie higher. The atom has a moment, so its measured line is split by the hole's spin, and this is only about the mean of those parts.", "binding_energy_eV": {"r²SCAN": 646.08, "HSE06": 646.36, "PBEsol": 646.04}, "shifts": [{"from": "free Mn(MeCp)(CO)3's Mn bonded to 8 C", "eV": {"r²SCAN": 0.03, "HSE06": 0.31, "PBEsol": -0.14}, "initial-state_part_in_r²SCAN_eV": -0.94, "final-state_part_in_r²SCAN_eV": 0.97}], "in_r²SCAN": {"bader_charge_without_and_with_the_hole_e": [1.36, 1.46], "species'_gain_of_bader_electrons_with_the_hole": 0.24, "moment_without_and_with_the_hole_muB": [4.21, 3.61], "correction_for_the_hole's_images_already_included_eV": 2.25}}, {"line": "C 1s", "atom": "C2", "which_is": "C in C7H9Mn, bonded to H, 2 C and Mn", "atoms_like_it_with_itself": 4, "bond_lengths_ang": {"H": [1.08], "C": [1.42, 1.42], "Mn": [2.33]}, "height_over_the_clean_face's_outermost_heavy_atom_ang": 2.3, "binding_energy_eV": {"r²SCAN": 289.38, "HSE06": 289.43, "PBEsol": 289.53}, "shifts": [{"from": "free CH4's C bonded to 4 H", "eV": {"r²SCAN": -1.46, "HSE06": -1.41, "PBEsol": -1.31}, "initial-state_part_in_r²SCAN_eV": 0.72, "final-state_part_in_r²SCAN_eV": -2.18}], "in_r²SCAN": {"bader_charge_without_and_with_the_hole_e": [-0.2, -1.27], "species'_gain_of_bader_electrons_with_the_hole": 0.12, "range_of_the_like_atoms'_initial-state_shifts_from_this_one_eV": [-0.03, 0.17], "correction_for_the_hole's_images_already_included_eV": 2.28}}, {"line": "C 1s", "atom": "C3", "which_is": "C in C7H9Mn, bonded to 3 C and Mn", "atoms_like_it_with_itself": 1, "bond_lengths_ang": {"C": [1.42, 1.42, 1.5], "Mn": [2.42]}, "height_over_the_clean_face's_outermost_heavy_atom_ang": 2.4, "binding_energy_eV": {"r²SCAN": 289.53, "HSE06": 289.6, "PBEsol": 289.71}, "shifts": [{"from": "free CH4's C bonded to 4 H", "eV": {"r²SCAN": -1.31, "HSE06": -1.24, "PBEsol": -1.13}, "initial-state_part_in_r²SCAN_eV": 0.93, "final-state_part_in_r²SCAN_eV": -2.24}], "in_r²SCAN": {"bader_charge_without_and_with_the_hole_e": [-0.12, -1.22], "species'_gain_of_bader_electrons_with_the_hole": 0.12, "correction_for_the_hole's_images_already_included_eV": 2.29}}, {"line": "C 1s", "atom": "C4", "which_is": "C in C7H9Mn, bonded to 3 H and C", "atoms_like_it_with_itself": 1, "bond_lengths_ang": {"H": [1.09, 1.09, 1.09], "C": [1.53]}, "height_over_the_clean_face's_outermost_heavy_atom_ang": 1.4, "binding_energy_eV": {"r²SCAN": 289.81, "HSE06": 289.81, "PBEsol": 289.81}, "shifts": [{"from": "free CH4's C bonded to 4 H", "eV": {"r²SCAN": -1.03, "HSE06": -1.03, "PBEsol": -1.03}, "initial-state_part_in_r²SCAN_eV": 0.4, "final-state_part_in_r²SCAN_eV": -1.43}], "in_r²SCAN": {"bader_charge_without_and_with_the_hole_e": [0.02, -1.1], "species'_gain_of_bader_electrons_with_the_hole": 0.06, "correction_for_the_hole's_images_already_included_eV": 2.22}}, {"line": "C 1s", "atom": "C5", "which_is": "C in C7H9Mn, bonded to 2 H and 2 C", "atoms_like_it_with_itself": 1, "bond_lengths_ang": {"H": [1.09, 1.1], "C": [1.5, 1.53]}, "height_over_the_clean_face's_outermost_heavy_atom_ang": 2.0, "binding_energy_eV": {"r²SCAN": 290.07, "HSE06": 290.08, "PBEsol": 290.12}, "shifts": [{"from": "free CH4's C bonded to 4 H", "eV": {"r²SCAN": -0.77, "HSE06": -0.76, "PBEsol": -0.72}, "initial-state_part_in_r²SCAN_eV": 0.77, "final-state_part_in_r²SCAN_eV": -1.54}], "in_r²SCAN": {"bader_charge_without_and_with_the_hole_e": [0.08, -1.06], "species'_gain_of_bader_electrons_with_the_hole": 0.07, "correction_for_the_hole's_images_already_included_eV": 2.26}}, {"line": "O 1s", "atom": "O6", "which_is": "surface O bonded to H and Si, and to Mn of the species", "atoms_like_it_with_itself": 1, "bond_lengths_ang": {"H": [0.96], "Si": [1.65], "species Mn": [2.36]}, "height_over_the_clean_face's_outermost_heavy_atom_ang": 0.0, "binding_energy_eV": {"r²SCAN": 539.11, "HSE06": 539.16, "PBEsol": 538.97}, "shifts": [{"from": "the substrate's own line", "eV": {"r²SCAN": 1.14, "HSE06": 1.2, "PBEsol": 1.02}, "initial-state_part_in_r²SCAN_eV": 0.95, "final-state_part_in_r²SCAN_eV": 0.19}], "in_r²SCAN": {"bader_charge_without_and_with_the_hole_e": [-1.46, -0.9], "correction_for_the_hole's_images_already_included_eV": 2.1}}, {"line": "O 1s", "atom": "O7", "which_is": "surface O bonded to Si, and to Mn of the species", "atoms_like_it_with_itself": 1, "bond_lengths_ang": {"Si": [1.59], "species Mn": [1.93]}, "hydrogen_bonds": ["accepted from O, 2.10 Å from the H"], "height_over_the_clean_face's_outermost_heavy_atom_ang": -0.4, "binding_energy_eV": {"r²SCAN": 536.19, "HSE06": 536.14, "PBEsol": 536.29}, "shifts": [{"from": "the substrate's own line", "eV": {"r²SCAN": -1.79, "HSE06": -1.81, "PBEsol": -1.66}, "initial-state_part_in_r²SCAN_eV": -1.12, "final-state_part_in_r²SCAN_eV": -0.67}], "in_r²SCAN": {"bader_charge_without_and_with_the_hole_e": [-1.52, -0.87], "correction_for_the_hole's_images_already_included_eV": 2.07}}], "agreement_of_the_functionals": {"shifts_whose_sign_they_agree_on": 6, "shifts_whose_sign_they_disagree_on": 1, "their_mean_span": "0.17 eV, or 15% of the shifts' mean size"}, "clean_face's_top_atoms'_binding_energies_in_r²SCAN_eV": ["O bonded to H and Si, 0.3 Å deep: 538.52", "O bonded to 2 Si, 1.3 Å deep: 538.13", "O bonded to 2 Si, 1.9 Å deep: 538.04", "O bonded to 2 Si, 2.9 Å deep: 537.98"], "structure": {"about": "In Å, with z along the outward normal. The atoms with lines are numbered, and the rest of the species and the slab's nearest atoms follow.", "cell_ang": [[12.857, 0.0, 0.0], [-2.052, 12.692, 0.0], [0.0, 0.0, 22.0]], "atoms": ["Mn1 0.00 0.00 0.00", "C2 0.57 -1.83 1.32", "C3 -0.85 -1.75 1.43", "C4 -3.11 -2.31 0.39", "C5 -1.81 -2.82 1.02", "O6 2.07 0.63 -0.94", "O7 -1.22 0.53 -1.40", "C -1.15 -0.51 2.05", "C 1.13 -0.65 1.88", "C 0.06 0.18 2.31", "H -2.14 -0.13 2.26", "H -1.31 -3.50 0.32", "H -2.06 -3.43 1.90", "H -2.91 -1.74 -0.52", "H -3.65 -1.66 1.08", "H -3.76 -3.15 0.13", "H 1.12 -2.66 0.89", "H 2.19 -0.43 1.98", "H 0.16 1.14 2.80", "H 2.74 0.05 -0.58", "Si -1.43 -0.26 -2.76", "Si 2.38 1.32 -2.41", "H -1.49 2.59 -1.08", "O 1.03 2.13 -2.75", "O -0.88 0.68 -3.98", "O -10.26 -2.88 -1.25", "O 2.61 0.16 -3.51", "O -0.61 -1.67 -2.78", "O 3.65 2.31 -2.31", "O -1.77 -4.04 -2.29", "O -2.96 -0.73 -3.08", "O -3.36 -5.78 -0.96", "H -9.34 -2.89 -0.96", "O -1.66 3.55 -1.04", "H -6.69 -3.46 -0.78", "O -4.36 -4.22 -2.73", "Si -0.11 2.10 -3.90", "O -5.47 -0.89 -2.29", "Si -3.02 -5.05 -2.38", "Si -4.42 -0.11 -3.26", "O -1.13 3.31 -3.61", "O -4.31 1.46 -2.89", "O -7.09 -2.60 -0.96"]}, "run_times": ["the ground state of a slab in VASP, in PBEsol and then r²SCAN and then HSE06, with its answer to a field (128 atoms): 2,917 s on 16 vCPUs (Intel Xeon).", "a core hole of a slab in VASP, in PBEsol and then r²SCAN and then HSE06, 7 runs (128 atoms): 1,505 to 3,241 s each on 16 vCPUs (AMD EPYC, Intel Xeon)."]}